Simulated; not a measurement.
{"formula": "ZnIn2TeSe3", "space_group": "P1", "property": "point defect", "of": {"defect": "Se vacancy", "site": ["Se", "1a", 0.6464, 0.6243, 0.7455]}, "method": {"name": "DD-RSH-CAM supercell at one k-point, with the atoms held where r²SCAN+rVV10 left them after a search in PBEsol, and corrected for its size", "program": "VASP 6.6.1, with our DFT code for the band gap and the permittivities, and pydefect 0.10.1 for the correction", "known_error": "Seven anion vacancies' levels were 0.2 eV from measured ones on average."}, "notes": ["Charges from +2 to −2 were calculated, in a supercell of 49 atoms whose images lie 11.0 Å apart. There, at one mean-value k-point, away from Γ, VASP relaxed 15 defect structures with PBEsol, and then, with r²SCAN+rVV10, the best at each charge that the defect held. A relaxation stops, often at its first step in the second functional, once it is predicted to gain under 4 meV more in the first or 8 meV in the second, and that gain is counted. One that runs out of steps may have up to 50 meV left. The size correction (after Kumagai and Oba) uses a static permittivity of 10.3 to 11.1 by axis. Of three sites it is on the one that is lowest at a charge of +2, by 0.02 and 0.05 eV in PBEsol. Its other charges were started only there, and on another site its levels may differ.", "The remaining notes are on the crystal's structure and ground state.", "The gap in r²SCAN+rVV10 is typically 20 to 30% too narrow, by our tests."], "caution": "Some of these results are doubtful; see the notes after them.", "structure": {"cell": {"a": 5.817, "b": 5.836, "c": 7.105, "alpha": 113.3, "beta": 113.18, "gamma": 90.82}, "sites": [["Zn", "1a", 0, 0, 0], ["In", "1a", 0.2588, 0.7745, 0.5139], ["In", "1a", 0.4881, 0.5154, 0.0026], ["Te", "1a", 0.8619, 0.3536, 0.2822], ["Se", "1a", 0.0892, 0.1414, 0.7466], ["Se", "1a", 0.385, 0.9214, 0.26], ["Se", "1a", 0.6464, 0.6243, 0.7455]], "relaxed_in": "r²SCAN+rVV10", "starting_structure": "a calculated one from the Open Quantum Materials Database"}, "values": {"host_band_gap_eV": 1.98, "stable_charges": [2, 0], "further_charges_may_be_stable": true, "transition_levels": [{"charges": "+2/0", "above_valence_band_eV": 0.56, "below_conduction_band_eV": 1.42}]}, "ground_state": {"method": "r²SCAN+rVV10", "program": "our DFT code", "energy_above_hull_meV_per_atom": 9, "magnetic_order": "none"}, "notes_on_the_results": {"notes": ["VASP then ran DD-RSH-CAM on five of the defect's structures and on the perfect cell, with the atoms held. Those are the states that were stable in r²SCAN or might become so, and the hybrid hasn't tested any other charge. The valence-band top is the perfect cell's highest level, moved by r²SCAN's step from its k-point to the true top, and the gap of 2.0 eV is DD-RSH-CAM's by our DFT code. These values leave out spin–orbit coupling, which narrows the ground state's gap by 0.10 eV. DD-RSH-CAM's share of exact exchange falls from 100% at short range to 14% at long range, which is the inverse of the crystal's electronic permittivity, and is half way between at 0.4 Å.", "As the Fermi level rises through the gap, the defect's charge seems to go from +2 to 0. (+2/0) lies 0.56 eV above the valence-band top and 1.42 eV below the conduction-band bottom. It takes more than one electron at once (negative U), and there the charge +1 lies 0.45 eV higher. No negative state was found to be stable in the gap (though the crossing (0/−2) lies only 0.01 eV inside the conduction band).", "Counting from the valence-band top, the study from r²SCAN+rVV10's energies, in HSE06's gap of 1.7 eV, has (+2/0) at 0.23 eV; (0/−2) at 1.65 eV. That puts (+2/0) 1.43 eV and (0/−2) 0.01 eV below HSE06's conduction-band bottom.", "At a charge of +2, its nearest Zn (at first 2.47 Å away) moves about 0.7 Å outwards, and its 2 nearest In (at first 2.61 Å away) move about 0.75 Å outwards. At a charge of 0, its nearest Zn (at first 2.47 Å away) moves about 0.7 Å outwards, and its 2 nearest In (at first 2.61 Å away) move about 0.45 Å inwards.", "The study in r²SCAN has these doubts, which the hybrid hasn't tested. A separate search, for the crystal's doping limits, found this defect lower, with a formation energy at the valence-band top of 4.59 eV at a charge of −2, though perhaps on another site. So a stable charge or a level may be missing or wrong here."]}, "run_times": {"this_property": ["Our DFT code, r²SCAN DFPT permittivity and Born charges with their ground state (7 atoms, 150 k-points, 648-point k-mesh for the density and further k-points of its own for the field's response): 4.0 min on 16 vCPUs (AMD EPYC).", "Our DFT code, RPA@r²SCAN dielectric matrix at one q-point with its ground state (7 atoms, 4 k-points, 832 empty bands, 150 eV screening cutoff): 47 s on 16 vCPUs (Intel Xeon).", "Our DFT code, DD-RSH-CAM single point (7 atoms, 100 k-points): 7.0 min on 16 vCPUs (Intel Xeon).", "Our DFT code, DD-RSH-CAM's screened stand-in single point with band energies (7 atoms, 100 k-points, bands at 2 k-points): 6.7 min on 16 vCPUs (Intel Xeon).", "Our DFT code, r²SCAN single point (7 atoms, 4×4×4 k-mesh): 17 s on 4 vCPUs (AMD EPYC).", "Our DFT code, r²SCAN single point (7 atoms, 240 k-points): 18 s on 16 vCPUs (AMD EPYC).", "Our DFT code, r²SCAN single point with band energies (7 atoms, 4×4×4 k-mesh, bands at 196 k-points): 18 s on 16 vCPUs (AMD EPYC).", "Our DFT code, r²SCAN single point with band energies (7 atoms, 4×4×4 k-mesh, bands at 7 k-points): 17 s on 4 vCPUs (AMD EPYC).", "Our DFT code, HSE06 single point with band energies (7 atoms, 100 k-points, bands at 2 k-points): 4.0 min on 16 vCPUs (AMD EPYC).", "Our DFT code, r²SCAN single point with band energies (7 atoms, 100 k-points, bands at 4 k-points): 18 s on 4 vCPUs (AMD EPYC).", "Our DFT code, r²SCAN DFPT Γ-point phonons, permittivity and Born charges with their ground state (7 atoms, 150 k-points, 648-point k-mesh for the density and further k-points of its own for the field's response): 4.7 min on 16 vCPUs (AMD EPYC).", "pydefect, finite-size charge corrections, 20 runs: 2 to 3 s each on 4 vCPUs, summing to 43 s.", "Its runs, timed or not, include those on the perfect crystal, and the semilocal search for the defect's structures."]}}